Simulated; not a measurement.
{"film": "amorphous InGaZnO₄ (cooled at 270 K/ps)", "defect": "an oxygen vacancy", "method": "Plane-wave PAW DFT in VASP 6.6.1, with the potentials In_d, Ga_d_GW, Zn, O and H, at 450 eV, in a periodic amorphous cell of about 72 metal atoms, made self-consistent at the one k-point (¼, ¼, ¼). Each run begins with a rough one in PBEsol, which in a charged cell gives a BRMIX warning, as it starts from neutral atoms. Every run is a single point at a structure that r²SCAN relaxed in our DFT code, in a cell that a learned potential had quenched. A defect's structure is a minimum from a search about one site. It needn't be the lowest there, nor its charge the stable one. The cell has one defect for about 100 O, and a uniform background cancels any charge. Its O are matched to the perfect film's by the least movement, which also names any vacant site, and a distance from the defect is from the nearest of that site and its H. r²SCAN and LAK are meta-GGAs, and HSE06 is a screened hybrid. A quadrupole coupling, as NMR sees it, is C_Q = eQV_zz/h, where V_zz is the largest principal value in size of the electric field gradient at the nucleus, with the atoms at rest and no spin. η is that tensor's asymmetry, from 0 to 1, and near 1 the sign of C_Q means little. Q is 2.85783 for ²H, −25.58 for ¹⁷O, 772 for ¹¹⁵In, 107 for ⁷¹Ga and 122 for ⁶⁷Zn, in mb (Pyykkö, Mol. Phys. 116, 1328, 2018), the last good to 8%. The cores are frozen, so their polarisation is left out. The atoms described are any H, any hydroxyl's O, the nearest metal to any H on metal and, where electrons are trapped, the nearby metal or pair of metals whose spheres gain most s electrons in r²SCAN. Beside an H, those must also match the metals that hold the electrons in our DFT code. If that leaves no O or no metal, the most changed one is added, which is that within 4 Å whose 1s level the defect moves most, up or down. In, Ga and Zn count as bonded to O within 2.65, 2.35 and 2.5 Å, and to H within 2.45, 2.2 and 2.25, and H to O within 1.3.", "film's_making": "The film is modelled by 8 cubic, periodic and stoichiometric cells of 168 atoms, with no surface and no hydrogen of their own. A learned potential cooled each from a melt, at 270 K/ps from 1,900 to 700 K, at no pressure. r²SCAN relaxed the cells to zero pressure, though a cube keeps a shear stress of about 1 GPa, and aged them: it put a vacancy (neutral, and +2) or a proton at each O, or a hydride beside each metal atom, relaxed, undid that and relaxed again, and kept any form that was over 0.04 eV lower with no O–O or metal–metal bond. A wider search can still find lower ones. A sputtered or ALD film isn't made so, and its structure may differ.", "known_errors": "Against PySCF's r²SCAN with all electrons in 11 small molecules, the gradients at In, Ga and Zn were on average 10 to 12% too small with the usual potentials, and 2 to 4% with semicore ones, which free the next s and p shells. With either they were about 4% too small at O, and 3% too large at H. In four cells of amorphous InGaZnO₄, semicore potentials raised In's by 10%, Ga's by 9% and Zn's by 4%. No value here is corrected for that. In five defects' cells with the usual potentials, a cutoff of 600 eV or four k-points moved an element's in r²SCAN by under 1% on average. No larger cell was tried, and no second code has repeated a film.", "lab_check": "Against seven measured couplings of Zn, Ga and O in crystalline oxides and hydroxides, r²SCAN's median miss was 20%, which misses our bar of 15%, LAK's 20% and HSE06's 18%. r²SCAN's were 20 to 26% too small at three Ga, 43% at the one Zn, and up to 17% too large at three O. With semicore potentials, which we tried afterwards, its median miss was 18%. We found none at In or H, or in a film.", "series": "Quadrupole couplings: oxygen vacancies in amorphous InGaZnO₄ (cooled at 270 K/ps)", "cell": {"name": "cell 2, site 107", "atoms_with_no_defect": "In24 Ga24 Zn24 O96", "side_Å": 13.05, "film's_density_g/cm³": 5.75}, "charge": "0", "metals_about_the_vacant_site_in_the_perfect_film": "InGa2", "atoms_within_4_Å_of_the_defect_or_described_below,_by_their_numbers_in_this_cell,_xyz_in_Å": "the vacant site: 0.00 0.00 0.00; Ga 28: 1.33 0.88 -0.49; In 14: -0.60 1.33 1.36; Ga 44: 0.02 -2.14 0.12; O 89: -1.07 1.68 -0.92; O 133: 0.71 -1.40 1.66; O 114: -0.30 -1.83 -1.61; O 81: 1.63 0.08 -2.26; O 93: 2.90 0.24 0.35; Ga 35: -2.34 0.70 -1.75; O 84: 1.54 2.54 -1.32; Zn 61: 1.60 -1.88 -2.17; O 105: 1.83 -2.73 -0.39; O 99: -0.58 0.19 3.27; O 118: -3.06 -0.89 -1.18; O 112: -1.30 -2.97 1.11; In 7: 2.80 -1.70 1.29; Zn 51: 0.25 0.37 -3.68; Zn 60: -2.02 -1.83 -2.55; O 77: -1.62 0.13 -3.41; O 125: -0.18 3.45 1.60; In 9: -0.66 -2.15 3.10; O 158: -2.73 2.38 1.42; In 13: -0.37 3.50 -1.72", "about_this_form": ["In r²SCAN this form's highest filled level lies 0.3 to 0.7 eV under the conduction edge. ", "The perfect film here is a lower form of the cell, to which the search for this defect led."], "nuclei": [{"nucleus": "¹⁷O of atom 84", "is": "the most changed O within 4 Å", "neighbours_(and_how_many_O_each_metal_has)": "Ga at 1.87 Å (3 O), Zn at 2.04 Å (4 O), In at 2.18 Å (5 O), In at 2.29 Å (6 O)", "from_the_defect_Å": 3.25, "in_the_perfect_film": "Ga at 1.83 Å (4 O), Zn at 2.07 Å (4 O), In at 2.19 Å (5 O), In at 2.40 Å (6 O)", "moved_from_there_Å": 0.16, "in_the_perfect_film_in_r²SCAN": {"C_Q_MHz": -3.41, "η": 0.77}, "C_Q_MHz": {"r²SCAN": -2.65, "LAK": -2.54, "HSE06": -2.75}, "η": {"r²SCAN": 0.94, "LAK": 0.88, "HSE06": 0.94}}, {"nucleus": "¹¹⁵In of atom 14", "is": "a metal with a share of the trapped electrons", "neighbours": "O at 2.17, 2.23, 2.35 and 2.37 Å; nearest metal Ga at 2.71 Å", "from_the_defect_Å": 1.99, "in_the_perfect_film": "O at 2.12, 2.13, 2.13, 2.19 and 2.24 Å; nearest metal Ga at 2.94 Å", "moved_from_there_Å": 0.43, "s_electrons_gained_in_r²SCAN": 0.14, "in_the_perfect_film_in_r²SCAN": {"C_Q_MHz": 259, "η": 0.47}, "C_Q_MHz": {"r²SCAN": 250, "LAK": 251, "HSE06": 267}, "η": {"r²SCAN": 0.29, "LAK": 0.36, "HSE06": 0.34}}, {"nucleus": "⁷¹Ga of atom 28", "is": "a metal with a share of the trapped electrons", "neighbours": "O at 1.87, 1.89 and 1.96 Å; nearest metal In at 2.71 Å", "from_the_defect_Å": 1.67, "in_the_perfect_film": "O at 1.83, 1.84, 1.84 and 1.90 Å; nearest metal In at 2.96 Å", "moved_from_there_Å": 0.29, "s_electrons_gained_in_r²SCAN": 0.08, "in_the_perfect_film_in_r²SCAN": {"C_Q_MHz": 15.5, "η": 0.71}, "C_Q_MHz": {"r²SCAN": 18.4, "LAK": 19.2, "HSE06": 19.2}, "η": {"r²SCAN": 0.65, "LAK": 0.63, "HSE06": 0.64}}], "other_atoms_within_4_Å": {"columns": "the atom (and its neighbours), its distance from the defect in Å, C_Q in MHz in the perfect film in r²SCAN, the same here in r²SCAN, LAK and HSE06, and η here in r²SCAN", "rows": ["Ga 44 (4 O, was 5 O) 2.14 14.0 37.0 37.2 38.5 0.81", "O 89 (In2Ga) 2.19 5.61 4.05 3.82 4.22 0.67", "O 133 (In2Ga, was In3Ga) 2.29 4.20 4.09 3.88 4.36 0.42", "O 114 (GaZn2, was GaZn3) 2.46 2.27 4.10 3.87 4.23 0.91", "O 81 (InGaZn2) 2.78 2.62 1.96 1.76 2.09 0.67", "O 93 (In2Ga) 2.94 -3.76 4.06 3.72 4.25 0.81", "Ga 35 (4 O) 3.01 -20.8 20.4 20.2 21.0 0.94", "Zn 61 (4 O) 3.28 22.9 28.2 28.7 28.5 0.47", "O 105 (In2GaZn) 3.31 -2.16 -2.54 -2.39 -2.65 0.57", "O 99 (In3Ga) 3.33 -3.73 2.67 2.61 2.65 0.66", "O 118 (GaZn2) 3.39 4.71 4.87 4.51 5.04 0.62", "O 112 (InGa2) 3.43 4.73 4.67 4.33 4.86 0.29", "In 7 (6 O) 3.52 -120 141 139 148 0.69", "Zn 51 (4 O) 3.71 -17.8 -17.9 -18.2 -18.7 0.53", "Zn 60 (5 O) 3.73 24.1 26.3 26.8 26.8 0.71", "O 77 (InGaZn2) 3.78 -3.25 3.14 2.96 3.25 0.85", "O 125 (In2Ga) 3.80 4.43 3.93 3.71 4.01 0.27", "In 9 (6 O) 3.83 -237 -229 -228 -243 0.44", "O 158 (InGa3) 3.89 -2.13 -2.02 -1.94 -2.07 0.79", "In 13 (5 O) 3.92 -99 -101 -101 -108 0.94"]}, "run_times": ["r²SCAN ground state, with core levels and field gradients, in VASP, 2 runs (167 to 168 atoms): 632 to 724 s each on 16 vCPUs (AMD EPYC).", "LAK ground state, with core levels and field gradients, in VASP (167 atoms): 987 s on 16 vCPUs (Intel Xeon).", "HSE06 ground state, with core levels and field gradients, in VASP (167 atoms): 2,765 s on 16 vCPUs (Intel Xeon)."]}